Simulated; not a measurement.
{"compound": "Gd(thd)3(C7H10N2)", "formula": "C40H67GdN2O6", "g_per_mol": 829.2, "ligands_with_charges_guessed_from_their_bond_lengths": {"thd": "CC(C)(C)C(=O)C=C([O-])C(C)(C)C, bound by 2 O in the start", "C7H10N2": "CN(C)c1ccncc1, bound by 1 N in the start"}, "crystal": "This packing is hypothetical. The start is the measured structure of Tb(thd)3(C7H10N2) (at 160 K, Clegg et al., 2000, doi:10.1107/S0108270100011641; COD 2011577), with its Tb replaced by Gd. A real crystal of the compound, if there is one, may pack or join in another way, which would probably make it less volatile. As it's used here, it's in P2_1 and is made of molecules, with 2 C40H67GdN2O6 in a primitive cell.", "method": "Plane-wave PAW DFT in VASP 6.6.1, at 520 eV, without spin–orbit coupling. rev-vdW-DF2 relaxed the crystal, with its cell and in its starting symmetry unless a mode at Γ proved clearly unstable, and the free molecule. r²SCAN-D4, r²SCAN+rVV10 and, in all but the dearest crystals, PBE0-D4 are single points on those structures. The compound is taken to stay this crystal and to evaporate whole: melting, other crystal forms, the loss of a ligand and decomposition weren't calculated, so a value doesn't show that it can be sublimed. Each molecule is in a cube that keeps it over 9 Å from its images, with a dipole correction. The crystal's k-mesh is 2×2×1 for its energies, in a primitive cell of 10.9×10.8×18.8 Å, and repeats over at least 10.5 Å for its relaxation. PBE0's exact exchange is cut off at 7 Å in both phases. No larger or smaller molecule was tried in the vapour. Its vibrations weren't calculated, so it has no vapour pressure, and the crystal's stability is untested.", "known_errors": ["In a check against measurements, rev-vdW-DF2 met our marks for enthalpies and temperatures, but missed our mark for changes between like compounds. They're mostly halides, carbonyls, cyclopentadienyls and β-diketonates, with no amide or alkoxide. Some vibrations, single points and gases' shapes were redone after its first scores.", "On 69 measured crystals the enthalpy's mean error was 13% in rev-vdW-DF2, 13% in r²SCAN-D4, 19% in r²SCAN+rVV10 and 11% in PBE0-D4, with biases of +8%, +3%, +17% and +3%. Part of that is the measurements', as two of one compound differ by 13% on average, in the 39 that have several. In rev-vdW-DF2 the change between 92 like pairs was off by 14 kJ/mol (81% of its mean size), with the right sign in 40 of the 53 changes of 10 kJ/mol or more.", "On 29, the kelvins at which a measured pressure is reached were off by 8%, 12%, 8% and 12%, in that order of methods, and the pressures by a mean 1.0, 1.6, 1.0 and 1.7 powers of ten. For the 16 metal-organics, hypothetical packings included, log10 of the calculated pressure over the measured one averaged +1.2, +1.9, +0.1 and +2.4, and 9 M(acac)3's entropies of sublimation were 12 to 20% too high, which r²SCAN+rVV10's high enthalpies offset.", "Hypothetical packings were off by 24% in 25 enthalpies and 15% in 6 temperatures, in rev-vdW-DF2. The worst temperature, ZrBr4's, was off by -44%.", "A second DFT program, our DFT code, repeated 44 early crystals' static energies on the same structures. It differed by a mean 1.5% in r²SCAN+rVV10, but was always lower in rev-vdW-DF2: by 4 to 7% for compounds with carbon, and by up to 18% for halides.", "In small crystals, 680 eV (six tested) or finer grids (five) moved the static energies by 0.6% at most. Another 3 Å on the least vacuum and the mesh's least repeat (eleven) moved them by up to 0.3%, or 2% in SbI3. A larger cell for the vibrations moved six crystals' entropies by up to 1.6%, and their lowest optical modes by up to 7%, but in 39 whose first cell had forces of over 0.04 eV/Å it moved the entropy by up to 6%, and in 17 of those a low mode by 10 to 58%. ", "For a random 30 early molecules of over 35 atoms, a longer search of the gas's shapes, from another seed, gained at most 0.6 kJ/mol (0.3% of the static energy). "], "spin": {"net_unpaired_electrons": "0", "about": "No other spin of the crystal's own molecule was calculated. The 4f shell of Gd is held in the core, and isn't counted."}, "sublimation": [{"change": "Gd(thd)3(C7H10N2), crystal → Gd(thd)3(C7H10N2), gas", "static_energy_kJ_per_mol": {"rev-vdW-DF2": 219.0, "r²SCAN-D4": 188.7, "r²SCAN+rVV10": 223.4, "PBE0-D4": 175.5, "range": "47.9 kJ/mol, 24% of their mean size"}, "enthalpy_at_298_K_kJ_per_mol_guessed_as_2RT_less": {"rev-vdW-DF2": 214.0, "r²SCAN-D4": 183.7, "r²SCAN+rVV10": 218.5, "PBE0-D4": 170.5, "range": "48.0 kJ/mol, 24% of their mean size"}}], "parts_of_the_first_static_energy_kJ_per_mol": {"parting_the_rigid_molecules_in_rev-vdW-DF2": 240.6, "their_relaxing_in_the_gas_in_rev-vdW-DF2": -21.6, "the_D4_term_of_r²SCAN-D4": 143.1, "the_D4_term_of_PBE0-D4": 225.5}, "in_rev-vdW-DF2": {"mean_bonds_Å": {"relaxed_crystal": {"Gd–O": 2.316, "Gd–N": 2.529}, "gas": {"Gd–O": 2.308, "Gd–N": 2.549}}, "crystal": {"density_g_per_cm3": 1.336, "short_contacts_between_molecules_Å": {"C···H": 2.68, "H···H": 2.12, "C···C": 3.39, "Gd···C": 4.27}, "space_group": "P2_1", "hall_symbol": "P 2yb", "cell_Å_and_degrees": [10.814, 18.763, 10.869, 90.0, 110.867, 90.0], "fractional_sites": "Gd 0.1853 0.7483 0.7299; O 0.0068 0.7426 0.5351; O 0.1647 0.6305 0.6612; O 0.3069 0.8361 0.8725; O 0.2583 0.8256 0.6041; O 0.2084 0.6973 0.9332; O 0.0225 0.7968 0.7939; N 0.7970 0.6236 0.8263; N 0.4166 0.7026 0.7711; C 0.6308 0.6620 0.9150; C 0.5784 0.6619 0.6807; C 0.9699 0.6210 0.4717; C 0.3864 0.9155 0.7474; C 0.0913 0.7760 0.0239; C 0.6729 0.6480 0.8079; C 0.5055 0.6890 0.8919; C 0.4549 0.6880 0.6685; C 0.9363 0.6938 0.4602; C 0.0831 0.5929 0.5698; C 0.3711 0.8920 0.8644; C 0.3325 0.8810 0.6246; C 0.1792 0.7193 0.0311; C 0.0156 0.8112 0.9066; C 0.8932 0.6161 0.9592; C 0.8473 0.6265 0.7184; C 0.7178 0.6596 0.2775; C 0.8524 0.7642 0.2543; C 0.7343 0.7689 0.4153; C 0.2469 0.5060 0.5484; C 0.1361 0.4855 0.7131; C 0.0076 0.4686 0.4728; C 0.3167 0.9541 0.0391; C 0.5065 0.0011 0.9813; C 0.5279 0.8840 0.0959; C 0.4871 0.8623 0.5061; C 0.4080 0.9865 0.5170; C 0.2507 0.8955 0.3777; C 0.1707 0.6772 0.2555; C 0.2934 0.6068 0.1405; C 0.3764 0.7269 0.2335; C 0.8971 0.9226 0.7997; C 0.7781 0.8260 0.8716; C 0.9415 0.9045 0.0390; C 0.8092 0.7201 0.3517; C 0.1158 0.5129 0.5738; C 0.4319 0.9339 0.9938; C 0.3681 0.9075 0.5069; C 0.2515 0.6820 0.1646; C 0.9102 0.8666 0.9064; H 0.6965 0.6536 0.0162; H 0.6011 0.6526 0.5920; H 0.9047 0.5842 0.4013; H 0.4450 0.9631 0.7525; H 0.0766 0.7915 0.1142; H 0.4728 0.7008 0.9742; H 0.3815 0.6987 0.5706; H 0.8534 0.5830 0.0201; H 0.9234 0.6684 0.0075; H 0.9817 0.5895 0.9540; H 0.8501 0.6818 0.6841; H 0.7870 0.5936 0.6346; H 0.9487 0.6056 0.7531; H 0.7668 0.6238 0.2284; H 0.6296 0.6821 0.2013; H 0.6836 0.6269 0.3435; H 0.9020 0.7305 0.2030; H 0.9216 0.8066 0.3071; H 0.7653 0.7890 0.1797; H 0.6971 0.7388 0.4822; H 0.6487 0.7933 0.3385; H 0.7997 0.8113 0.4730; H 0.3260 0.5368 0.6217; H 0.2771 0.4495 0.5547; H 0.2360 0.5255 0.4493; H 0.2107 0.5177 0.7882; H 0.1688 0.4295 0.7229; H 0.0427 0.4879 0.7324; H 0.0343 0.4116 0.4831; H 0.9929 0.4844 0.3711; H 0.9121 0.4738 0.4869; H 0.2435 0.9870 0.9635; H 0.3536 0.9852 0.1313; H 0.2659 0.9060 0.0546; H 0.5913 0.9882 0.9516; H 0.4420 0.0390 0.9091; H 0.5454 0.0288 0.0770; H 0.6124 0.8698 0.0662; H 0.4769 0.8347 0.1053; H 0.5673 0.9105 0.1927; H 0.5736 0.8706 0.5969; H 0.5149 0.8775 0.4213; H 0.4626 0.8052 0.4978; H 0.5027 0.9966 0.5978; H 0.3316 0.0206 0.5324; H 0.4207 0.0033 0.4249; H 0.1674 0.9311 0.3708; H 0.2145 0.8404 0.3713; H 0.2809 0.9064 0.2928; H 0.1446 0.7298 0.2843; H 0.2299 0.6495 0.3472; H 0.0789 0.6463 0.2107; H 0.2068 0.5726 0.0916; H 0.3520 0.5819 0.2354; H 0.3533 0.6084 0.0775; H 0.3509 0.7813 0.2536; H 0.4375 0.7305 0.1715; H 0.4367 0.7018 0.3277; H 0.8740 0.8975 0.7028; H 0.9900 0.9529 0.8220; H 0.8175 0.9605 0.7948; H 0.7821 0.7864 0.9479; H 0.7539 0.7979 0.7768; H 0.6965 0.8634 0.8630; H 0.9411 0.8682 0.1182; H 0.8653 0.9454 0.0296; H 0.0386 0.9313 0.0701"}, "gas": {"Gd(thd)3(C7H10N2)": {"search": "The learned potential OrbMol-v2 relaxed 40 shaken starts, with any groups turned, and no other isomer tried. DFT relaxed the shape that it has in the crystal's start, and the potential's lowest. The second ended lower, by 2.7 kJ/mol.", "ligand_atoms_at_bonding_distance": "Gd has 1 N and 6 O", "dipole_D": 7.61, "structure_Å": "Gd -0.311 0.331 -0.175; O -1.619 1.932 -1.175; O -1.015 -0.547 -2.197; O 0.987 0.245 1.778; O 1.214 2.047 -0.274; O -0.878 -1.795 0.541; O -1.918 0.613 1.414; N 4.871 -3.728 -1.598; N 1.687 -1.053 -0.942; C 4.039 -1.578 -0.816; C 2.500 -3.187 -1.722; C -2.623 0.957 -3.089; C 2.449 2.112 1.751; C -2.045 -1.450 2.582; C 3.837 -2.859 -1.387; C 2.957 -0.736 -0.622; C 1.489 -2.271 -1.485; C -2.445 1.993 -2.147; C -1.899 -0.249 -3.077; C 1.911 0.934 2.320; C 2.079 2.611 0.488; C -1.364 -2.243 1.636; C -2.319 -0.079 2.415; C 6.208 -3.390 -1.138; C 4.603 -5.067 -2.096; C -4.217 3.363 -3.420; C -2.256 4.466 -2.311; C -4.062 3.408 -0.916; C -0.781 -1.570 -4.863; C -2.564 -2.615 -3.424; C -3.187 -0.957 -5.195; C 1.267 0.106 4.582; C 3.476 1.270 4.343; C 3.131 -0.982 3.291; C 3.450 3.464 -1.396; C 3.726 4.558 0.845; C 1.591 4.861 -0.437; C -1.829 -4.292 3.133; C -1.712 -4.498 0.638; C 0.367 -3.986 1.963; C -2.430 1.977 3.820; C -4.490 1.073 2.696; C -3.521 -0.104 4.691; C -3.258 3.298 -2.227; C -2.127 -1.329 -4.152; C 2.460 0.362 3.643; C 2.728 3.877 -0.098; C -1.155 -3.753 1.866; C -3.185 0.693 3.427; H 5.028 -1.236 -0.517; H 2.240 -4.151 -2.155; H -3.348 1.109 -3.881; H 3.207 2.650 2.310; H -2.429 -1.938 3.471; H 3.110 0.248 -0.172; H 0.452 -2.513 -1.728; H 6.247 -3.264 -0.040; H 6.566 -2.458 -1.604; H 6.897 -4.195 -1.417; H 4.085 -5.033 -3.068; H 3.982 -5.654 -1.394; H 5.553 -5.593 -2.238; H -3.680 3.297 -4.380; H -4.756 4.324 -3.405; H -4.969 2.560 -3.385; H -1.661 4.409 -3.237; H -1.567 4.443 -1.455; H -2.796 5.426 -2.308; H -3.389 3.361 -0.048; H -4.793 2.587 -0.832; H -4.613 4.363 -0.891; H 0.001 -1.837 -4.138; H -0.882 -2.388 -5.595; H -0.454 -0.666 -5.403; H -2.671 -3.441 -4.146; H -3.534 -2.471 -2.919; H -1.826 -2.902 -2.662; H -3.291 -1.779 -5.921; H -2.909 -0.051 -5.755; H -4.174 -0.793 -4.734; H 0.790 1.056 4.875; H 1.611 -0.399 5.500; H 0.512 -0.521 4.088; H 4.376 1.431 3.728; H 3.042 2.252 4.589; H 3.799 0.801 5.286; H 2.420 -1.644 2.776; H 3.483 -1.480 4.209; H 4.000 -0.828 2.630; H 3.873 4.353 -1.891; H 2.750 2.973 -2.087; H 4.277 2.766 -1.183; H 4.578 3.901 1.084; H 3.250 4.868 1.788; H 4.130 5.461 0.360; H 1.056 5.173 0.474; H 0.868 4.391 -1.118; H 2.004 5.761 -0.920; H -1.431 -3.816 4.042; H -1.641 -5.375 3.216; H -2.920 -4.142 3.109; H -1.520 -5.579 0.733; H -1.237 -4.132 -0.283; H -2.800 -4.348 0.546; H 0.877 -3.601 1.068; H 0.578 -5.064 2.057; H 0.785 -3.476 2.846; H -2.171 2.564 2.928; H -1.498 1.736 4.356; H -3.058 2.593 4.483; H -5.053 0.171 2.404; H -4.268 1.653 1.790; H -5.130 1.678 3.359; H -4.123 -0.998 4.467; H -4.108 0.528 5.377; H -2.610 -0.421 5.225"}}}, "run_times": ["r²SCAN single point on a molecule, to choose its spin, in VASP (116 atoms): 108 s on 32 vCPUs (AMD EPYC).", "rev-vdW-DF2 relaxation of a crystal and its cell in VASP (232 atoms): 955 s on 32 vCPUs (AMD EPYC).", "single points on a crystal, up to r²SCAN+rVV10, in VASP (232 atoms): 1,553 s on 32 vCPUs (AMD EPYC).", "single points on a crystal, up to PBE0, in VASP (232 atoms): 6,487 s on 32 vCPUs (AMD EPYC).", "rev-vdW-DF2 single point on a molecule in its crystal's shape, in VASP (116 atoms): 296 s on 32 vCPUs (AMD EPYC).", "a search of a molecule's shapes, with the learned potential OrbMol-v2 (116 atoms): 584 s on 8 vCPUs (Intel Xeon).", "rev-vdW-DF2 relaxation of a molecule in VASP, 2 runs (116 atoms): 3,353 to 4,044 s each on 32 vCPUs (AMD EPYC).", "single points on a molecule, up to r²SCAN+rVV10, in VASP (116 atoms): 1,166 s on 32 vCPUs (AMD EPYC).", "single points on a molecule, up to PBE0, in VASP (116 atoms): 4,768 s on 32 vCPUs (AMD EPYC)."]}